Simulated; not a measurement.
{"formula": "Ba3CaMg4", "space_group": "P4/mmm", "property": "plasma frequency and Fermi velocity", "method": {"name": "r²SCAN", "program": "The DFT code and BoltzTraP2 26.3.1", "known_error": "In our tests on 28 metals, its plasma frequencies missed the measured ones by 13% in the median and were mostly too high, most of all in the magnets Fe and FeSn, at 1.7 and 2.6 times the measured."}, "notes": ["BoltzTraP2 interpolated the bands from 459 irreducible k-points. The sums over the Fermi surface are at 300 K, without spin–orbit coupling. The plasma frequency is Drude's, unscreened. All electrons are taken to have one mean free path λ, which isn't calculated. Correlations that make electrons heavier are left out."], "structure": {"cell": {"a": 4.268, "c": 17.198}, "sites": [["Ba", "1a", 0, 0, 0], ["Ba", "2g", 0, 0, 0.2628], ["Ca", "1b", 0, 0, 0.5], ["Mg", "2h", 0.5, 0.5, 0.1308], ["Mg", "2h", 0.5, 0.5, 0.3998]], "relaxed_in": "r²SCAN", "starting_structure": "a calculated one from the Alexandria database"}, "values": {"plasma_frequency_eV": 3.54, "rms_fermi_velocity_1e5_m_per_s": 4.93, "resistivity_times_mean_free_path_1e-16_ohm_m2": 20.4, "lowest_plasma_frequency_eV": 3.07, "highest_plasma_frequency_eV": 3.75, "resistivity_times_mean_free_path_along_best_axis_1e-16_ohm_m2": 18.0, "resistivity_times_mean_free_path_along_worst_axis_1e-16_ohm_m2": 27.5}, "ground_state": {"method": "r²SCAN", "program": "dft", "energy_above_hull_meV_per_atom": 33, "magnetic_order": "none"}, "notes_on_the_results": {"notes": ["The plasma frequency is 3.75 eV in the ab plane and 3.07 along c, with a root mean square of 3.54. On their own k-mesh, these sums have 0.77 states per eV and atom at the Fermi level.", "The resistivity times λ is 18.0 × 10⁻¹⁶ Ω m² in the ab plane and 27.5 along c, with a harmonic mean of 20.4."]}, "run_times": {"this_property": ["r²SCAN single point with band energies (8 atoms, 243 k-points, bands at 40 k-points): 17 s on 4 vCPUs (AMD EPYC).", "r²SCAN single point with band energies, 6 runs (8 atoms, 243 k-points): from 8 s (bands at 84 k-points) to 16 s (bands at 320 k-points) on 16 vCPUs (AMD EPYC), summing to 76 s.", "BoltzTraP2, band interpolation and Boltzmann transport, 4 runs (8 atoms): from 3 s (9 bands, 40 irreducible k-points) to 4 s (9 bands, 459 irreducible k-points) on 4 vCPUs (AMD EPYC), summing to 14 s.", "Together these used 22 vCPU-minutes."]}}